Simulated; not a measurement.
{"property": "adsorption energy", "adsorbate": "Co(CO)3(NO)", "adsorbate_name": "tricarbonyl(nitrosyl)cobalt", "adsorbate_formula": "C3CoNO4", "surface": "Ru(0001), with a full layer of H in fcc hollows", "series": ["Adsorption of compounds of Co on Ru(0001), with a full layer of H in fcc hollows, changing the ligands", "Adsorption of Co(CO)3(NO) on Ru(0001), changing how the surface is ended"], "definition": "The energy of the slab with one adsorbate, less those of the relaxed clean slab and the free adsorbate, so that a negative one means binding. It has no zero-point, thermal or spin–orbit term.", "method": "Plane-wave PAW DFT, with a dipole correction and Gaussian smearing of 0.2 eV, extrapolated to none. r²SCAN+rVV10 relaxed the slabs at a cutoff of 570 eV with a shifted 2×2 mesh, and their energies are single points with a shifted 3×3 mesh. rev-vdW-DF2 and vdW-DF2 each relaxed the lowest structure and its references again, with no search of its own (so a looser form may be lower in it) and with the slab scaled to its own lattice, at 510 eV (570 for vdW-DF2). The free adsorbate is in a box, at Γ with 0.01 eV of smearing, relaxed from a conformer that the learned potential OrbMol chose. The DFT code's cutoffs are the middle of a smooth edge, and its single points have its search for lower electronic states. The slab's runs have no spin, and that with the adsorbate was tested for a magnetic state.", "slab": "The slab was cut from the bulk crystal, with 4 atomic layers. The lowest 2 are held at the bulk's places. Its cell has 64 Ru and 16 H, and one adsorbate on one side, which is 0.99 per nm².", "search": "The learned potential PET-MAD with D3 and another learned potential proposed poses from 240 starts and 48 further moves. DFT took a few steps in 12 trials, and went on to relax 6. The search was for the whole molecule, and didn't look for its reactions, whose products may lie much lower. Starts were put in contact, so a barrier may lie between the gas and a structure here.", "known_errors": "This sort of face wasn't checked against measurements. On others r²SCAN+rVV10 mostly bound small adsorbates too strongly, with mean errors of 23% for atoms, radicals and CO on bare metals, 31% for other molecules there and 41% on bare conducting compounds. Against the RPA on its own structures, on Cu, Ru, Mo and TiN, r²SCAN+rVV10 bound molecules more strongly by 0.42 eV on average (44%, in 38 cases), and atoms and radicals by 0.45 eV (12%, in 17). rev-vdW-DF2 did so by 21% and 13%. In 70 random cases, two searches that were at least as thorough as this one differed by over 0.05 eV in five (by up to 1.2 eV, or about 50%), and in a sixth only one of them found a minimum with the molecule whole. So a lower structure is missed in a few per cent or more. In 25 cases, 1.3 to 2 times the area moved the energy by 0.02 eV on average (1%), and 0.19 at most. On ten metallic faces two more held layers moved CO's and O's energies by 0.06 eV on average (2%), and by 0.13 at most.", "adsorption_energy_eV": {"r²SCAN+rVV10": -0.49, "rev-vdW-DF2": -0.37, "vdW-DF2": -0.39}, "agreement": "The 3 functionals agree on the sign. They span 0.12 eV, or 24% of r²SCAN+rVV10's value.", "lower_product_from_another_start": {"about": "So in r²SCAN+rVV10 the whole adsorbate is at best metastable. The barrier to this wasn't calculated and may be high, and other products may lie lower.", "binding": "It has become C3HCoNO4 (with H from the slab, bonded to the surface's H and Ru). Within the slab 3 Ru–H bonds opened.", "energy_from_the_same_zero_eV": {"r²SCAN+rVV10": -0.83, "rev-vdW-DF2": -0.49, "vdW-DF2": -0.08}}, "in_r²SCAN+rVV10": {"geometry": {"about": "A bond here is a distance within 0.4 Å of the sum of two covalent radii, or 0.3 Å with H.", "binding": "No atom of it is within bonding distance of the surface, and it has no ordinary hydrogen bond.", "pair_that_comes_nearest_to_a_bond_ang": {"adsorbate O to surface Ru": 3.51}, "height_of_its_lowest_O_over_the_outermost_Ru_ang": 3.5, "largest_move_in_the_slab_but_for_H_ang": {"Ru": 0.0}, "shortest_distance_to_its_periodic_images_ang": 6.72}, "parts_of_the_energy_eV": {"straining_the_slab": 0.0, "straining_the_adsorbate": 0.0, "joining_the_two_in_those_shapes": -0.49}, "rVV10's_term_within_the_whole_eV": -0.39, "bader_charges_e": {"net_on_the_adsorbate's_atoms": -0.02}, "dipole_of_the_free_adsorbate_debye": 0.54, "work_function_clean_and_covered_eV": [5.08, 5.01], "d_band_centre_of_the_clean_site_from_the_fermi_level_eV": {"Ru": -1.82}, "other_relaxed_structures": [{"binding": "1 of its C is bonded to 1 Ru of the surface; its N is bonded to 3 Ru of the surface; 1 of its O is bonded to 1 Ru of the surface; its Co is bonded to 1 H of the surface. Within the slab 3 Ru–H bonds opened and 1 Ru–H bond formed.", "closest_bonds": ["adsorbate C (which had bonds to 1 Co and 1 O) to surface Ru (which had 3 H among its neighbours), 2.05 Å", "adsorbate N (which had bonds to 1 Co and 1 O) to surface Ru (which had 3 H among its neighbours), 2.05 Å"], "energy_from_the_same_zero_eV": -0.19}], "structure": {"about": "In Å, from the slab's nearest atom, with z along the outward normal.", "cell_ang": [[10.788, 0.0, 0.0], [-5.394, 9.343, 0.0], [0.0, 0.0, 28.0]], "adsorbate": ["Co 2.52 -1.56 3.33", "C 3.46 -3.01 2.88", "O 4.05 -3.95 2.61", "C 3.60 -0.21 2.88", "O 4.28 0.67 2.61", "C 2.70 -1.57 5.11", "O 2.78 -1.57 6.24", "N 0.97 -1.49 2.81", "O -0.13 -1.44 2.47"], "nearest_atoms_of_the_slab": ["H 0.00 0.00 0.00", "H -1.36 -2.35 0.00", "H 5.40 -0.01 0.00", "H 1.35 -2.36 0.00", "H 4.05 -2.34 0.00", "H 5.40 -4.69 0.00", "H 2.69 -4.68 0.00", "H 2.68 -0.01 0.00", "H 4.04 2.33 0.00", "Ru 0.00 -1.57 -1.03", "Ru 4.04 -3.90 -1.03", "Ru 4.04 0.77 -1.03", "H -2.70 -0.01 0.01"]}}, "as_the_other_functionals_relaxed_it": {"rev-vdW-DF2": {"lattice_longer_by_percent": 0.5, "distance_from_its_O_to_Ru_ang": 3.63}, "vdW-DF2": {"lattice_longer_by_percent": 3.6, "distance_from_its_O_to_Ru_ang": 3.67}}, "orbital_levels_from_the_vacuum_eV": {"about": "An empty level within 1.2 eV of the vacuum is left out.", "r²SCAN+rVV10": {"free_adsorbate": {"highest_filled": -6.6, "lowest_empty": -3.25}}}, "runs_below": "They are those on the slab with its adsorbate, and any that ran out of memory. The references' had like inputs, and are left out with their warnings. The first steps were stopped after six on purpose, which the DFT code can call a failure.", "run_times": ["relaxations with a learned potential, and not DFT (89 atoms): 40 s on one shared H100.", "search for poses with the learned potential PET-MAD-S 1.6.0 and D3 (89 atoms): 1,482 s on 16 vCPUs (AMD EPYC).", "r²SCAN+rVV10 first steps from several poses in the DFT code, 4 runs (89 atoms): 438 to 2,063 s each on 8 vCPUs (AMD EPYC, Intel Xeon).", "r²SCAN+rVV10 relaxation, 6 runs (89 atoms): 75 to 2,061 s each on 8 vCPUs (AMD EPYC, Intel Xeon).", "r²SCAN+rVV10 single point (89 atoms): 952 s on 16 vCPUs (AMD EPYC).", "r²SCAN+rVV10 single point, 5 runs (89 atoms): 354 to 784 s each on 8 vCPUs (AMD EPYC, Intel Xeon).", "rev-vdW-DF2 relaxation, 2 runs (89 atoms): 362 to 523 s each on 8 vCPUs (AMD EPYC, Intel Xeon).", "rev-vdW-DF2 single point, 2 runs (89 atoms): 80 to 251 s each on 8 vCPUs (AMD EPYC, Intel Xeon).", "vdW-DF2 relaxation, 2 runs (89 atoms): 921 to 1,993 s each on 8 vCPUs (Intel Xeon).", "vdW-DF2 single point, 2 runs (89 atoms): 102 to 302 s each on 8 vCPUs (AMD EPYC, Intel Xeon)."]}